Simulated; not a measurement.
{"formula": "Ba8IrPt2Au", "space_group": "Cmmm", "property": "relaxed structure and formation energy", "method": {"name": "r²SCAN", "program": "our DFT code", "known_error": "On alloys and other crystals with few anions or none in our tests, it missed measured formation enthalpies by 0.05 eV per atom and volumes by 1.5% on average. Its competing phases and elements may have used any of our builds. Put on one zero, their energies agreed within 0.13 meV per atom in nine of ten, but about one magnetic run in fifty ended in another state."}, "notes": ["A learned potential took the relaxation's first steps, and DFT finished it. No distortion of lower symmetry was looked for, except any that an order of spins or orbitals brings, so the crystal may be unstable against one.", "The values with spin–orbit coupling rest on a further run, with no atom moved. All the others leave it out. In our tests on six compounds, our DFT code and VASP differed by 0.01 eV per atom on average in the coupling's effect on the formation energy.", "The hull is built from a list of measured and predicted phases of these elements, in the same method. Most of those were relaxed by a learned potential and then loosely by DFT, which in a few left the potential's cell as it was.", "In our tests the cohesive energies of 22 transition metals missed by 0.4 eV per atom on average, and a compound carries its elements' errors in proportion.", "The states at the Fermi level are averaged over about 0.1 eV.", "A label such as Ba1 counts that element's sites, in the structure's order.", "The formation energy is relative to bcc Ba, fcc Ir, fcc Pt and fcc Au.", "Our list of phases has no other structure of this formula, so none was compared."], "values": {"formation_energy_eV_per_atom": -0.568, "energy_above_hull_meV_per_atom": 3, "cohesive_energy_eV_per_atom": 3.75, "band_gap_eV": 0.0, "states_at_fermi_level_per_eV_per_atom": 0.34, "unenhanced_sommerfeld_coefficient_mJ_per_K2_per_mol_of_atoms": 0.81, "density_g_per_cm3": 5.88, "volume_Å3_per_atom": 44.18, "magnetic_order": "none", "formation_energy_with_spin_orbit_eV_per_atom": -0.53, "band_gap_with_spin_orbit_eV": 0.0, "states_at_fermi_level_with_spin_orbit_per_eV_per_atom": 0.35, "dimensions_of_bonding": 3, "is_polar": false, "nearest_neighbours_Å": {"Ba–Ir": 3.06, "Ba–Pt": 3.12, "Ba–Au": 3.27}, "neighbours": {"Ba1": "1 Ir at 3.12 Å and 2 Pt at 3.20 Å", "Ba2": "2 Pt at 3.12 Å and 1 Au at 3.31 Å", "Ba3": "1 Ir at 3.06 Å, 1 Pt at 3.18 Å and 1 Au at 3.27 Å", "Ir": "6 Ba (4 at 3.06 and 2 at 3.12 Å) [octahedron]", "Pt": "6 Ba (2 at 3.12, 2 at 3.18 and 2 at 3.20 Å) [octahedron, angles 81 to 95°]", "Au": "6 Ba (4 at 3.27 and 2 at 3.31 Å) [octahedron, angles 82 to 98°]"}, "lowest_mixture_of_other_formulas": [{"formula": "Ba3Pt", "space_group": "R-3", "share_of_atoms": 0.619, "formation_energy_eV_per_atom": -0.579, "structure_is_from": "our own calculations"}, {"formula": "Ba8Ir7", "space_group": "P-6m2", "share_of_atoms": 0.179, "formation_energy_eV_per_atom": -0.312, "structure_is_from": "our own calculations"}, {"formula": "BaAu", "space_group": "Pnma", "share_of_atoms": 0.167, "formation_energy_eV_per_atom": -0.789, "structure_is_from": "the Materials Project"}, {"formula": "Ba2Pt", "space_group": "R-3m", "share_of_atoms": 0.036, "formation_energy_eV_per_atom": -0.723, "structure_is_from": "Alexandria"}], "energy_above_that_mixture_meV_per_atom": 3}, "structure": {"cell": {"a": 10.637, "b": 10.68, "c": 9.334}, "sites": [["Ba", "4i", 0, 0.2918, 0], ["Ba", "4j", 0, 0.3097, 0.5], ["Ba", "8o", 0.2011, 0, 0.2348], ["Ir", "2a", 0, 0, 0], ["Pt", "4l", 0, 0.5, 0.2466], ["Au", "2d", 0, 0, 0.5]], "relaxed_in": "r²SCAN", "before_relaxation": {"source": "a calculated one from the Alexandria database", "space_group": "P2/m", "cell": {"a": 7.508, "b": 9.427, "c": 7.65, "beta": 90.16}, "sites": [["Ba", "2m", 0.27, 0, 0.6853], ["Ba", "2n", 0.2874, 0.5, 0.6699], ["Ba", "4o", 0.224, 0.2355, 0.18], ["Ir", "1a", 0, 0, 0], ["Pt", "2l", 0.5, 0.2468, 0.5], ["Au", "1b", 0, 0.5, 0]]}}, "notes_on_the_results": {"notes": ["The crystal's relaxation began in space group P2/m with 12 atoms in the primitive cell, and ended within 0.03 Å of the higher symmetry of space group Cmmm.", "No lower state came from starting with parallel spins."]}, "run_times": {"relaxation_and_ground_state": ["The learned potential PET-MAD, first guess at the structure, which DFT may not use (12 atoms): 10 s on 4 vCPUs (AMD EPYC).", "Our DFT code, r²SCAN single point, 2 runs (12 atoms): 19 s (72 k-points, light settings) and 38 s (3×3×3 k-mesh, spin-polarised) on 4 vCPUs (Intel Xeon).", "Our DFT code, r²SCAN single point, 2 runs (12 atoms, 72 k-points, spin-polarised, light settings): 14 to 18 s each on 16 vCPUs (AMD EPYC).", "Our DFT code, r²SCAN relaxation, 3 runs (12 atoms): from 10 s (72 k-points, 2 steps) to 27 s (72 k-points, 7 steps) on 16 vCPUs (AMD EPYC), summing to 51 s.", "Our DFT code, r²SCAN single point with band energies (12 atoms, 96 k-points, bands at 161 k-points): 32 s on 16 vCPUs (AMD EPYC).", "Our DFT code, r²SCAN single point with density of states (12 atoms, 32 k-points, 256-point k-mesh for the density of states): 17 s on 16 vCPUs (AMD EPYC).", "Our DFT code, r²SCAN+SOC single point with density of states (12 atoms, 32 k-points, 256-point k-mesh for the density of states): 63 s on 16 vCPUs (AMD EPYC).", "Together these used 56 vCPU-minutes."]}}